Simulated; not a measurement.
{"film": "RhSi", "face": "MnP-type RhSi(011)", "precursor": "Rh(acac)(CO)2", "co_reactants": ["SiHCl3", "H2"], "abbreviations": {"Hacac": "acetylacetone (enol), C5H8O2", "acac": "acetylacetonate, C5H7O2"}, "about": "A calculated cycle of thermal atomic layer deposition (ALD), in growth on one face of the film itself, so it says nothing of nucleation on another material. Its values are calculated, and use a measurement only where they say so. The precursor and the process may never have been tried, and volatility wasn't calculated. * marks an adsorbed species, (g) a gas and (s) a solid. Formulas show which atoms are joined, and no multiple bonds.", "caveat": "In rev-vdW-DF2's tests of this slab with Cl, CO and an adatom, a finer k-mesh than the energies' moved an energy of adsorption by up to 0.02 eV (1.2%), and more held layers by 0.05 eV (3.8%), where the percentages are of those energies' mean size. The film is taken to be this form of the crystal, though it may grow in another, or be amorphous.", "series": ["Thermal ALD on MnP-type RhSi(011) with SiHCl3 and then H2, in which the metal's precursor changes", "Thermal ALD on MnP-type RhSi(011) from Rh(acac)(CO)2, in which the co-reactant changes", "Thermal ALD from Rh(acac)(CO)2 and SiHCl3 and then H2, in which the film or its face changes"], "conditions": "Rh(acac)(CO)2 at 10 Pa for 2 s, then SiHCl3 at 100 Pa for 10 s, then H2 at 100 Pa for 10 s, each followed by 5 s in vacuum.", "method": {"slab": "The slab was cut from the crystal at rev-vdW-DF2's lattice (a = 5.570, b = 3.107, c = 6.393 Å), and is 7.0 Å thick, with its lowest 50% of atoms held and Si outermost. In rev-vdW-DF2 it had the lowest surface energy of 38 endings of 9 low-index faces that aren't polar, each in its smallest cell, at chemical potentials midway between those of the film's equilibria with its two neighbouring solids.", "dft": "Plane-wave PAW DFT in our DFT code. Each adsorbed fragment and each step was calculated alone on a slab about 11 to 14 Å wide. Learned potentials proposed poses and paths, and rev-vdW-DF2 gave the structures and the adsorbates' harmonic vibrations. r²SCAN+rVV10, optB88-vdW and RPBE are single points on those. optB88-vdW is close kin to rev-vdW-DF2, so their agreement shows little. RPBE has no dispersion, and can leave a molecule unbound on those structures, which acts as a false barrier to its landing, so its kinetics means little for bulky precursors.", "network": "The steps were listed by rule: the loss of each ligand, the scissions of small fragments, chosen transfers of H and of ligands, and the ways to volatile products. A step outside that list may be faster. A metal complex or silane that any of our cycles doses is taken only in the pose in which it lands, even where a step makes it on the face. Some have a form that is lower by 0.2 to about 2 eV, so such a step can be far too slow. A larger ligand breaks down only by the one or two routes that a rough search with the learned potential PET-MAD found easiest, and takes H in one order. That choice matters: for one Ru precursor, adding other cycles' carbon fragments cut the growth 7 to 600 times, and the precursor's own deposition thousands of times.", "rates": "Harmonic transition-state theory, on the adsorbates' own modes less a saddle's lowest, with those under 50 cm⁻¹ raised to that, and ideal gases with their full entropy. There's no tunnelling, and equivalent paths count once. Diffusion and a molecule's landing in its adsorbed state are assumed to have no barrier. An atom joins or leaves a solid, with no barrier, as a bare adatom. On a flat face a lone one usually lies well above the solid, so the last ligand may leave more easily at a real step or island. A metal atom can also do so with one of the face's O, as at a kink, and in a further run with one halogen. Either can give etching, which may or may not be real. Where DFT's layers of a compound film's own elements, or of Al or Zn, gather into islands, atoms also pass straight between those and the solids, which can speed etching as well as growth, though a step's values are a lone adatom's. Other atoms first have to leave theirs.", "simulation": "Our own mean-field rate equations, with 15 sites a nm² and nothing fitted to measurements, ran from the clean face for up to 100 cycles. Residues can go on building up for thousands, so even a growth that isn't marked as still changing may later fall, or stop. By-products never return, one with a metal, Si or B but no C or H leaves no faster than its vapour pressure in that functional allows (where it isn't also a reactant, and the calculated solids and 100 Pa of O2 can make it up; RPBE's is often many powers of ten above the others', and can give false etching), and the face keeps its structure. In a cycle, residues stay on top and block the face, and a solid that their chemical potentials favour is only noted. The precursor was also run by itself, on the steps that all its cycles on this face share, and once more with its metal's carbides, nitrides, oxides and phosphides free to grow and one atomic layer of the film within reach. Any carbon of its own can also become graphite, with no barrier, in a third such run, and in no other. In those three its own O, and its N except on a nitride, are crowded as its other fragments are. No other solid has a surface of its own, so the model can miss the growth of an oxide that ends a real window. The cycles ended sooner only where they repeated exactly, or were very slow to integrate. Any others are marked as still changing if their deposit varied by over 5% plus 0.005 atoms a nm² in the last 30, unless they swing. A swing's mean can depend on the time steps. The metal and each calculated compound of the film's two elements can grow, with no barrier to nucleation or to mixing, though a bare metal atom reaches a compound only through its pure solid, and one atomic layer of the earlier film can react in each cycle, or in the whole of a reactant's run by itself. Many windows rest on that depth. Si or B that nothing takes up stays adsorbed, so its dose limits itself by assumption. Bare foreign adatoms that are under 1e-20 a site name no solid, unless the face also holds islands of them, or bare carbon chains. A gas whose solids weren't calculated is assumed to have another halide's vapour pressure: RhCl3 takes RhI3's. In rev-vdW-DF2 at 300 °C, 37 pairs of one metal's like chlorides, bromides and iodides, of which at least one was under 100 Pa, differed by a mean 0.8 powers of ten (6% of the free energy of vaporisation), and Mo's and Rh's fluorides by up to 4.", "crowding": "A fragment's binding weakens as in DFT's layers of it, or of one with the same two or more atoms other than H, and steeply beyond the densest, which a small cell can make too sharp for a large ligand. Any other, and NH3, is raised by the layer's spreading pressure times its van der Waals footprint, and if it's volatile by at most its binding. Any attraction in DFT's layers is left out, unless single atoms gather into islands. A gas with a calculated vapour pressure counts as volatile above 1e-4 Pa, a sharp switch that can itself start or stop the growth. Only this cycle's own layers lend their curves, so another cycle on this face may crowd the same fragment differently. A molecule that may lie on top of the layer takes almost no room, so one that evaporates slowly can pile up past a layer. A metal complex's saddle is raised as its reactants are, and any other by the mean of its two sides. There are no hydrogen bonds between unlike species, so NH3 and H2O are hindered too much. In 5678 of our rev-vdW-DF2 calculations of a fragment or a saddle in a layer of another, made after this rule was chosen, the mean rise was 0.52 eV, and 0.80 eV by this rule, whose mean error was 0.50 eV (77% of the rises' mean size). 40% of those layers were of O, CO, Cl or F, and 75% on pure metals. A full layer can jam, since a step's products need their whole size in it, which can give a false lack of growth. Growth can be very sensitive to those sizes: making one residue 7% smaller cut one cycle's a hundredfold, and giving fragments that differ only in H their own sizes, in place of one, moved some onsets by over 200 K, in several functionals alike. The model also assumes that H crowds only H, that bare metal atoms crowd only each other, that a co-reactant's own O, N, halogen, Si, B, Al or Zn species crowd only each other (but for O beside a halide or oxide precursor), and that all the rest crowd each other. In DFT's layers those groups do crowd each other. The assumption stands in for a real layer's defects and for reactions on top of it, so the groups' amounts can add up to more than a real face holds. One further run has a single group. Where a layer was calculated in two cells, and its lone fragment binds more strongly in the wider one than in the narrower, that gain is left out, as is any smaller repulsion."}, "checks_against_measurements": ["This model missed our pass mark against published processes (70% of each outcome right, and temperatures within 50 K, better than guessing their median and 75% in order). So did an earlier version, whose cases guided its changes. It ran at its own doses, on flat faces, and is fitted to no case, but wasn't built blind to any. Growth counted, self-limited or not, at any temperature that the paper tried, unless one foreign solid stayed favoured. The figures are rev-vdW-DF2's. Its new cases are too few for a pass. Of 6 processes that grew the metal, it grew it in 3, but all of those are just old cases with one more dose. In 6 that grew an oxide or a nitride, it grew no metal, but nothing else either. For 7 precursors, its temperatures of decomposition were a mean 219 K from the published ones (42% of the absolute temperature; +162 K with its sign), or 120 K (23%; +40 K) if their carbon can become graphite, against 85 K for guessing their median. Many of the published ones are only upper bounds, and one is disputed. On the old cases, which are no test of the changes, it grew the metal in 19 of the 24 that did (RPBE in 4, and rev-vdW-DF2 in 2 if every adsorbate crowds every other), and wrongly in 3 of the 11 that didn't. It was off by 78 K (16%; +58 K) in 18 lowest reported temperatures of growth, against 47 K for guessing, and by 267 K (50%; +255 K) in 8 of decomposition, or 126 K (24%; +37 K) with graphite, against 86 K. Temperatures outside 50 to 650 °C count as those ends, and without graphite 9 of the 15 precursors didn't decompose below 650 °C. Most of the processes that grew the metal burn the ligands of Ru, Rh or Ir, and none confirms the model's growth from a chloride, or of a silicide or an aluminide.", "Against the tabulated enthalpies of 26 whole reactions of 12 precursors (halides, carbonyls and RuO₄), for each molecule of precursor, the mean absolute error was 1.57 eV (47% of the mean size) in rev-vdW-DF2, 1.59 (47%) in r²SCAN+rVV10, 1.94 (57%) in optB88-vdW and 1.76 (52%) in RPBE. Every one was too far uphill in every method, so the methods' spread doesn't show this error. VASP repeated three of them in all but RPBE, and was a further 0.05 to 0.36 eV uphill (2% to 13% of the error). In rev-vdW-DF2, 93 differences between them of over 0.3 eV (5.1 on average) were 15% off, and 95% had the right sign. So rev-vdW-DF2 missed our pass mark (0.5 eV and 15%). For 3 that burn two precursors' ligands, the mean absolute error was 5.53 eV (8.9% of the mean size) in rev-vdW-DF2, 4.46 (7.1%) in r²SCAN+rVV10, 5.67 (9.1%) in optB88-vdW and 4.88 (7.8%) in RPBE. So rev-vdW-DF2 missed our pass mark (the same).", "Against 15 barriers of small molecules on Ru, Rh, Ir and NiAl, derived from measurements (three are those of functionals that match molecular beams, one of them RPBE), the mean absolute error was 0.41 eV (46% of the mean size) in rev-vdW-DF2, 0.50 (55%) in r²SCAN+rVV10, 0.35 (39%) in optB88-vdW and 0.16 (18%) in RPBE. On average rev-vdW-DF2 put the 7 from the gas 0.56 eV (77%) too low, the 5 splittings on the surface 0.29 eV (31%) too low and the 3 recombinations 0.28 eV (22%) too high. In rev-vdW-DF2, 29 differences between them of over 0.2 eV (0.87 on average) were 58% off, and 86% had the right sign. So rev-vdW-DF2 missed our pass mark (0.2 eV and 25%, with differences under 50% off and 85% right in sign). RPBE met it. Trends between faces are barely tested. No measured case had a halogen, a precursor or a large ligand, or was on Mo or a silicide.", "Against 9 binding energies of H, O and small molecules on Ru, Rh and Ir, derived from measurements, the mean absolute error was 0.33 eV (29% of the mean size) in rev-vdW-DF2, 0.49 (43%) in r²SCAN+rVV10, 0.33 (29%) in optB88-vdW and 0.29 (25%) in RPBE. In rev-vdW-DF2, all of them were too strong. RPBE's error is mostly that of NH₃ and two alkanes, which it binds too weakly or not at all. In rev-vdW-DF2, 7 differences between them of over 0.2 eV (0.61 on average) were 25% off, and 100% had the right sign. So rev-vdW-DF2 missed our pass mark (0.2 eV and 25%, with differences under 50% off and 85% right in sign). Trends between faces are barely tested. No measured case had a halogen, a precursor or a large ligand, or was on Mo or a compound."], "this_network": {"fragments": 83, "steps": {"with a saddle": 115, "with no saddle on their lowest proposed path": 2, "with an estimated top": 4, "dropped, since a fragment of theirs falls apart by itself": 1}, "layers": 17}, "how_steps_are_given": "Each functional's list is the reaction energy and the barrier (electronic, in eV), and log10 of the rate constant per second at 200, 300 and 400 °C. All are for the bare face, and count from reactants that lie apart, so crowding changes them. A rate is the constant times each reactant's coverage, and a landing's is for one site at its dose's pressure. The bonds and the prefactor are rev-vdW-DF2's, and the prefactor goes with the electronic barrier at 300 °C. The lists of fastest steps rank only scissions, chosen transfers and desorption, and not additions or most other reverse steps, which may be faster.", "cycle": {"simulation": "rev-vdW-DF2's at 350 °C", "outcome": "self-limited growth, off the film's composition, with solid SiO2 favoured; a dose converts or removes nearly all of the main solid within reach, so the amounts may depend on that assumed depth", "its last cycle's balance for each Rh atom, to two figures, without traces but with side reactions, which an endless supply of gas can make huge": "Rh(acac)(CO)2(g) + 1.2 SiHCl3(g) + 1.1 H2(g) → 0.19 Rh5Si3(s) + 0.2 CH3CHCH2(g) + 0.74 CH3CCH(g) + 0.61 SiCl2(g) + CH2CO(g) + 0.063 C2H2(g) + 2 CO(g) + 2.4 HCl(g) + 0.89 H2O(g)", "route": "One closed route along that cycle's net flows, for one unit of Rh5Si3. Others run beside it, so its net reaction needn't be the balance.", "net": {"reaction": "5 Rh(acac)(CO)2(g) + 3 SiHCl3(g) + 11/2 H2(g) → Rh5Si3(s) + 5 CH3CCH(g) + 5 CH2CO(g) + 10 CO(g) + 9 HCl(g) + 5 H2O(g)", "electronic energy, and free energy at 200, 300 and 400 °C with each gas at 1 bar, in eV": {"rev-vdW-DF2": [23.16, 6.4, 3.18, 0.0], "r²SCAN+rVV10": [24.66, 7.9, 4.68, 1.5], "optB88-vdW": [23.95, 7.2, 3.97, 0.79], "RPBE": [20.32, 3.56, 0.34, -2.84]}, "agreement": "The functionals agree on the sign at 300 °C, where they differ by up to 4.34 eV, or 143% of its mean size.", "by_other_methods": {"about": "Enthalpy at 298 K, partly from measurement. The gases and the solid's free atoms are in each method, in Gaussians, with rev-vdW-DF2's vibrations. The atoms condense by their elements' measured enthalpies of sublimation (CRC Handbook, 2000), and a compound forms from its elements in rev-vdW-DF2. It has no spin–orbit coupling, whose lowering of a heavy atom would put deposition further downhill. No rate or simulation uses it. Against the tabulated enthalpies of 12 reductions of gaseous halides and oxides by H₂, the mean absolute error was 0.46 eV (20% of the mean size) in ωB97M-V, 0.55 (23%) in ωB97M(2) and 0.35 (15%) in CCSD(T). So ωB97M-V missed our pass mark (0.5 eV and 15%). On the 26 reactions by which the slabs' methods were checked, the mean absolute error was 0.72 eV (21% of the mean size) in ωB97M-V, 0.85 (25%) in ωB97M(2) and 0.32 (9.4%) in CCSD(T). On the 3 that burn ligands, the mean absolute error was 1.68 eV (2.7% of the mean size) in ωB97M-V, 1.68 (2.7%) in ωB97M(2) and 0.32 (2.1%) in CCSD(T) (on the 1 that gave a value). No scored case had Rh or Ir.", "enthalpy_at_25_°C_eV": {"CCSD(T)": 16.88, "ωB97M-V": 15.74, "ωB97M(2)": 18.5}}}, "doses": [{"dose": "Rh(acac)(CO)2", "sum": "5 Rh5Si3(s) + 5 Rh(acac)(CO)2(g) → 15 Rh2Si(s) + 5 CH3C(CH)O* + 5 CH2CO(g) + 10 CO(g) + 5/2 H2(g)", "steps": [{"step": "Rh(acac)(CO)2(g) → Rh(acac)(CO)2*", "times": "5", "rev-vdW-DF2": [-2.92, 0.0, 3.7, 3.7, 3.6], "r²SCAN+rVV10": [-3.29, 0.0, 3.7, 3.7, 3.6], "optB88-vdW": [-2.93, 0.0, 3.7, 3.7, 3.6], "RPBE": [-0.91, 0.0, 3.7, 3.7, 3.6]}, {"step": "Rh(acac)(CO)2* → Rh(CO)2* + acac*", "times": "5", "rev-vdW-DF2": [-0.92, 0.1, 11.7, 11.9, 12.0], "r²SCAN+rVV10": [-0.94, 0.17, 10.9, 11.3, 11.5], "optB88-vdW": [-0.85, 0.05, 12.2, 12.3, 12.4], "RPBE": [-0.64, 0.0, 13.0, 13.0, 13.0], "bonds_at_the_saddle": "Rh–O 2.37 Å", "log10_prefactor": 12.8}, {"step": "acac* → CH3C(O)CHC(CH2)O* + H*", "times": "5", "rev-vdW-DF2": [-0.22, 0.57, 9.1, 10.0, 10.5], "r²SCAN+rVV10": [-0.25, 0.61, 8.7, 9.6, 10.2], "optB88-vdW": [-0.34, 0.51, 9.7, 10.4, 10.9], "RPBE": [-0.31, 0.51, 9.7, 10.4, 10.9], "bonds_at_the_saddle": "C–H 1.71 Å", "log10_prefactor": 14.9}, {"step": "CH3C(O)CHC(CH2)O* → CH3C(CH)O* + CH2CO*", "times": "5", "rev-vdW-DF2": [0.45, 1.24, -0.1, 2.2, 3.7], "r²SCAN+rVV10": [0.34, 1.3, -0.7, 1.6, 3.3], "optB88-vdW": [0.6, 1.35, -1.3, 1.2, 2.9], "RPBE": [0.26, 1.23, 0.1, 2.3, 3.8], "bonds_at_the_saddle": "C–C 2.13 Å", "log10_prefactor": 13.1}, {"step": "Rh(CO)2* → Rh(CO)* + CO*", "times": "5", "rev-vdW-DF2": [0.56, 0.96, 2.6, 4.3, 5.6], "r²SCAN+rVV10": [0.66, 1.05, 1.6, 3.5, 4.9], "optB88-vdW": [0.55, 0.87, 3.5, 5.1, 6.2], "RPBE": [0.63, 5.1, 6.4, 7.3], "bonds_at_the_saddle": "Rh–C 2.52 Å", "log10_prefactor": 12.8}, {"step": "CH2CO* → CH2CO(g)", "times": "5", "rev-vdW-DF2": [1.69, 1.69, 1.0, 4.0, 6.1], "r²SCAN+rVV10": [1.94, 1.94, -1.6, 1.8, 4.2], "optB88-vdW": [1.63, 1.63, 1.7, 4.6, 6.6], "RPBE": [0.87, 0.87, 9.8, 11.2, 12.3], "log10_prefactor": 18.9}, {"step": "Rh(CO)* → Rh* + CO*", "times": "5", "rev-vdW-DF2": [0.85, 1.24, -0.5, 1.8, 3.4], "r²SCAN+rVV10": [0.98, 1.32, -1.3, 1.1, 2.9], "optB88-vdW": [0.84, 1.16, 0.4, 2.5, 4.0], "RPBE": [0.93, 1.08, 1.3, 3.3, 4.7], "bonds_at_the_saddle": "Rh–C 2.69 Å", "log10_prefactor": 12.7}, {"step": "CO* → CO(g)", "times": "10", "rev-vdW-DF2": [1.28, 1.28, 3.1, 5.3, 6.8], "r²SCAN+rVV10": [1.32, 1.32, 2.7, 5.0, 6.5], "optB88-vdW": [1.23, 1.23, 3.6, 5.7, 7.2], "RPBE": [0.81, 0.81, 8.1, 9.4, 10.4], "log10_prefactor": 16.6}, {"step": "2 H* → H2*", "times": "5/2", "note": "Its top is the highest of several saddles.", "rev-vdW-DF2": [0.52, 0.73, 6.4, 7.7, 8.5], "r²SCAN+rVV10": [0.69, 0.84, 5.3, 6.7, 7.7], "optB88-vdW": [0.55, 0.88, 4.9, 6.4, 7.5], "RPBE": [0.46, 0.84, 5.3, 6.7, 7.7], "bonds_at_the_saddle": "H–H 1.30 Å", "log10_prefactor": 14.1}, {"step": "H2* → H2(g)", "times": "5/2", "rev-vdW-DF2": [0.05, 0.05, 11.7, 11.7, 11.6], "r²SCAN+rVV10": [0.05, 0.05, 11.7, 11.7, 11.6], "optB88-vdW": [0.07, 0.07, 11.6, 11.5, 11.5], "RPBE": [-0.01, 0.0, 12.4, 12.3, 12.1], "log10_prefactor": 12.2}, {"step": "Rh* → Rh(s)", "times": "5", "reaction_energy_eV": {"rev-vdW-DF2": -0.7, "r²SCAN+rVV10": -0.77, "optB88-vdW": -0.65, "RPBE": -0.54}}, {"step": "2 Rh5Si3(s) → 5 Rh2Si(s) + Si*", "times": "5/2", "reaction_energy_eV": {"rev-vdW-DF2": 0.78, "r²SCAN+rVV10": 0.89, "RPBE": 0.79}}, {"step": "3/4 Rh(s) + Si* → 1/4 Rh3Si4(s)", "times": "20/3", "reaction_energy_eV": {"rev-vdW-DF2": -0.84, "r²SCAN+rVV10": -1.01, "optB88-vdW": -0.78, "RPBE": -0.84}}, {"step": "2/5 Rh3Si4(s) → 3/5 Rh2Si(s) + Si*", "times": "25/6", "reaction_energy_eV": {"rev-vdW-DF2": 0.3, "r²SCAN+rVV10": 0.43, "optB88-vdW": 0.28, "RPBE": 0.3}}]}, {"dose": "SiHCl3", "sum": "15 Rh2Si(s) + 3 SiHCl3(g) → 6 Rh5Si3(s) + 3 HCl(g) + 6 Cl*", "steps": [{"step": "SiHCl3(g) → SiHCl3*", "times": "3", "rev-vdW-DF2": [-0.49, 0.0, 4.8, 4.8, 4.8], "r²SCAN+rVV10": [-0.55, 0.0, 4.8, 4.8, 4.8], "optB88-vdW": [-0.58, 0.0, 4.8, 4.8, 4.8], "RPBE": [0.23, 0.23, -1.0, -0.4, 0.1]}, {"step": "SiHCl3* → SiCl3* + H*", "times": "3", "rev-vdW-DF2": [-0.98, 0.04, 11.8, 11.8, 11.9], "r²SCAN+rVV10": [-1.07, 0.04, 11.7, 11.8, 11.8], "optB88-vdW": [-0.94, 0.08, 11.4, 11.5, 11.6], "RPBE": [-0.59, 0.14, 10.7, 10.9, 11.1], "bonds_at_the_saddle": "Si–H 1.56 Å", "log10_prefactor": 12.2}, {"step": "SiCl3* → SiCl2* + Cl*", "times": "3", "note": "Its lowest proposed path had no saddle. Any further barrier is the height of a pose on that path over the lowest one.", "rev-vdW-DF2": [-0.65, 0.0, 13.0, 13.1, 13.1], "r²SCAN+rVV10": [-0.69, 0.0, 13.0, 13.1, 13.0], "optB88-vdW": [-0.64, 0.0, 13.0, 13.0, 12.9], "RPBE": [-0.79, 0.0, 13.0, 13.1, 13.1], "log10_prefactor": 13.1}, {"step": "SiCl2* → SiCl* + Cl*", "times": "3", "rev-vdW-DF2": [-0.04, 0.29, 9.8, 10.4, 10.7], "r²SCAN+rVV10": [-0.01, 0.32, 9.5, 10.1, 10.5], "optB88-vdW": [-0.05, 0.3, 9.7, 10.3, 10.7], "RPBE": [-0.3, 0.22, 10.6, 11.0, 11.2], "bonds_at_the_saddle": "Si–Cl 3.46 Å", "log10_prefactor": 12.9}, {"step": "SiCl* → Cl* + Si*", "times": "3", "rev-vdW-DF2": [-0.34, 0.39, 8.2, 8.9, 9.4], "r²SCAN+rVV10": [-0.35, 0.46, 7.4, 8.3, 8.9], "optB88-vdW": [-0.38, 0.4, 8.0, 8.7, 9.3], "RPBE": [-0.28, 0.49, 7.1, 8.0, 8.6], "bonds_at_the_saddle": "Si–Cl 2.31 Å", "log10_prefactor": 12.3}, {"step": "5 Rh2Si(s) + Si* → 2 Rh5Si3(s)", "times": "3", "reaction_energy_eV": {"rev-vdW-DF2": -0.78, "r²SCAN+rVV10": -0.89, "RPBE": -0.79}}, {"step": "Cl* + H* → HCl*", "times": "3", "rev-vdW-DF2": [1.31, 1.39, -1.0, 1.5, 3.3], "r²SCAN+rVV10": [1.46, 1.57, -2.9, -0.1, 1.9], "optB88-vdW": [1.38, 1.49, -2.1, 0.6, 2.5], "RPBE": [1.33, 1.46, -1.7, 0.9, 2.8], "bonds_at_the_saddle": "Cl–H 1.41 Å", "log10_prefactor": 13.8}, {"step": "HCl* → HCl(g)", "times": "3", "rev-vdW-DF2": [0.34, 0.34, 10.8, 11.3, 11.7], "r²SCAN+rVV10": [0.37, 0.37, 10.4, 11.0, 11.4], "optB88-vdW": [0.37, 0.37, 10.4, 11.0, 11.4], "RPBE": [-0.01, 0.0, 13.0, 13.1, 13.1], "log10_prefactor": 14.3}]}, {"dose": "H2", "sum": "5 CH3C(CH)O* + 8 H2(g) + 6 Cl* → 5 CH3CCH(g) + 6 HCl(g) + 5 H2O(g)", "steps": [{"step": "CH3C(CH)O* → CH3C(C)O* + H*", "times": "5", "rev-vdW-DF2": [0.83, 1.4, -0.4, 2.0, 3.7], "r²SCAN+rVV10": [0.82, 1.44, -0.8, 1.7, 3.4], "optB88-vdW": [0.81, 1.46, -1.0, 1.5, 3.3], "RPBE": [0.82, 1.51, -1.5, 1.1, 2.9], "bonds_at_the_saddle": "C–H 1.64 Å", "log10_prefactor": 14.3}, {"step": "CH3C(C)O* → CH3CC* + O*", "times": "5", "rev-vdW-DF2": [0.67, 1.56, -2.3, 0.6, 2.6], "r²SCAN+rVV10": [0.71, 1.67, -3.4, -0.4, 1.8], "optB88-vdW": [0.61, 1.42, -0.8, 1.8, 3.6], "RPBE": [0.74, 1.46, -1.2, 1.5, 3.3], "bonds_at_the_saddle": "C–O 2.23 Å", "log10_prefactor": 14.3}, {"step": "H2(g) → H2*", "times": "8", "rev-vdW-DF2": [-0.05, 0.0, 5.8, 5.7, 5.7], "r²SCAN+rVV10": [-0.05, 0.0, 5.8, 5.7, 5.7], "optB88-vdW": [-0.07, 0.0, 5.8, 5.7, 5.7], "RPBE": [0.01, 0.01, 5.8, 5.7, 5.7]}, {"step": "H2* → 2 H*", "times": "8", "note": "Its top is the highest of several saddles.", "rev-vdW-DF2": [-0.52, 0.21, 8.6, 8.8, 9.0], "r²SCAN+rVV10": [-0.69, 0.15, 9.3, 9.4, 9.5], "optB88-vdW": [-0.55, 0.32, 7.4, 7.8, 8.1], "RPBE": [-0.46, 0.39, 6.7, 7.3, 7.7], "bonds_at_the_saddle": "H–H 1.30 Å", "log10_prefactor": 10.7}, {"step": "CH3CC* + H* → CH3CCH*", "times": "5", "rev-vdW-DF2": [-0.6, 0.58, 7.1, 8.2, 8.9], "r²SCAN+rVV10": [-0.57, 0.63, 6.7, 7.8, 8.6], "optB88-vdW": [-0.63, 0.66, 6.3, 7.5, 8.3], "RPBE": [-0.59, 0.69, 6.0, 7.2, 8.1], "bonds_at_the_saddle": "C–H 1.60 Å", "log10_prefactor": 13.3}, {"step": "CH3CCH* → CH3CCH(g)", "times": "5", "rev-vdW-DF2": [2.09, 2.09, -3.6, 0.1, 2.7], "r²SCAN+rVV10": [2.29, 2.29, -5.8, -1.7, 1.2], "optB88-vdW": [2.06, 2.06, -3.3, 0.4, 2.9], "RPBE": [1.3, 1.3, 4.8, 7.1, 8.6], "log10_prefactor": 18.5}, {"step": "Cl* + H* → HCl*", "times": "6", "values": "as above"}, {"step": "HCl* → HCl(g)", "times": "6", "values": "as above"}, {"step": "H* + O* → OH*", "times": "5", "rev-vdW-DF2": [-1.08, 0.44, 9.0, 9.7, 10.2], "r²SCAN+rVV10": [-1.16, 0.5, 8.4, 9.2, 9.8], "optB88-vdW": [-1.0, 0.54, 7.9, 8.8, 9.5], "RPBE": [-1.16, 0.42, 9.2, 9.9, 10.4], "bonds_at_the_saddle": "O–H 1.62 Å", "log10_prefactor": 13.6}, {"step": "OH* + H* → H2O*", "times": "5", "rev-vdW-DF2": [0.85, 1.15, 1.0, 3.0, 4.5], "r²SCAN+rVV10": [0.95, 1.26, -0.2, 2.0, 3.6], "optB88-vdW": [0.98, 1.3, -0.6, 1.7, 3.3], "RPBE": [0.91, 1.28, -0.4, 1.9, 3.5], "bonds_at_the_saddle": "O–H 1.26 Å", "log10_prefactor": 13.1}, {"step": "H2O* → H2O(g)", "times": "5", "rev-vdW-DF2": [0.65, 0.65, 9.1, 10.1, 10.8], "r²SCAN+rVV10": [0.77, 0.77, 7.9, 9.1, 10.0], "optB88-vdW": [0.63, 0.63, 9.3, 10.3, 11.0], "RPBE": [0.27, 0.27, 13.0, 13.1, 13.1], "log10_prefactor": 15.9}]}]}, "competing_reactions": {"fastest_steps_of_each_reactant_and_ligand": {"Rh(acac)(CO)2*": [{"step": "Rh(acac)(CO)2* → Rh(CO)2* + acac*", "values": "as above"}, {"step": "Rh(acac)(CO)2* → Rh(CH3C(O)CHC(CH2)O)(CO)2* + H*", "rev-vdW-DF2": [-0.12, 0.38, 10.0, 10.5, 10.8], "r²SCAN+rVV10": [-0.19, 0.33, 10.5, 10.9, 11.2], "optB88-vdW": [-0.18, 0.33, 10.5, 10.9, 11.2], "RPBE": [-0.19, 0.32, 10.7, 11.0, 11.3], "bonds_at_the_saddle": "C–H 1.53 Å", "log10_prefactor": 13.8}, {"step": "Rh(acac)(CO)2* + H* → Rh(CO)2* + Hacac*", "note": "Its top isn't a converged saddle, but is held where a learned potential's was.", "rev-vdW-DF2": [-0.41, 6.6, 7.8, 8.7], "r²SCAN+rVV10": [-0.35, 0.8, 5.8, 7.1, 8.1], "optB88-vdW": [-0.39, 0.83, 5.4, 6.8, 7.8], "RPBE": [-0.5, 0.69, 6.9, 8.1, 8.9], "log10_prefactor": 14.2}, {"step": "Rh(acac)(CO)2* → Rh(acac)(CO)2(g)", "rev-vdW-DF2": [2.92, 2.92, -12.3, -6.9, -3.2], "r²SCAN+rVV10": [3.29, 3.29, -16.2, -10.2, -6.0], "optB88-vdW": [2.93, 2.93, -12.4, -7.0, -3.3], "RPBE": [0.91, 0.91, 9.1, 10.7, 11.8], "log10_prefactor": 18.7}], "SiHCl3*": [{"step": "SiHCl3* → SiHCl3(g)", "rev-vdW-DF2": [0.49, 0.49, 11.1, 11.9, 12.4], "r²SCAN+rVV10": [0.55, 0.55, 10.5, 11.4, 11.9], "optB88-vdW": [0.58, 0.58, 10.2, 11.1, 11.7], "RPBE": [-0.23, 0.0, 13.0, 13.1, 13.1], "log10_prefactor": 16.2}, {"step": "SiHCl3* → SiCl3* + H*", "values": "as above"}, {"step": "SiHCl3* → SiHCl2* + Cl*", "note": "Its top isn't a converged saddle, but is held where a learned potential's was.", "rev-vdW-DF2": [-1.49, 0.16, 10.7, 11.0, 11.2], "r²SCAN+rVV10": [-1.59, 0.19, 10.4, 10.7, 10.9], "optB88-vdW": [-1.37, 0.19, 10.4, 10.7, 10.9], "RPBE": [-1.2, 0.28, 9.4, 9.9, 10.3], "log10_prefactor": 12.3}], "H2*": [{"step": "H2* → H2(g)", "values": "as above"}, {"step": "H2* → 2 H*", "values": "as above"}], "acac*": [{"step": "acac* → CH3C(O)CHC(CH2)O* + H*", "values": "as above"}], "CO*": [{"step": "CO* → CO(g)", "values": "as above"}, {"step": "CO* → C* + O*", "rev-vdW-DF2": [1.58, 2.48, -13.8, -9.2, -6.0], "r²SCAN+rVV10": [1.52, 2.57, -14.7, -10.0, -6.7], "optB88-vdW": [1.5, 2.41, -13.0, -8.6, -5.5], "RPBE": [1.65, 2.48, -13.8, -9.2, -6.0], "bonds_at_the_saddle": "C–O 2.26 Å", "log10_prefactor": 12.6}]}, "the_precursor_alone": {"about": "One dose and purge of the precursor on the clean face at 400 °C, in rev-vdW-DF2's simulation.", "gases_given_off_less_taken_up_per_nm2": {"CO(g)": 13, "Rh(acac)(CO)2(g)": -6.3, "CH2CO(g)": 6.2, "H2(g)": 4.1, "CH3CCH(g)": 1.3, "CH3(g)": 0.03, "H2O(g)": 0.018}, "left_on_each_nm2": {"CH3C(CH)O*": 2.9, "CH3C(C)O*": 2.1, "O*": 1.3}, "one_of_its_routes": "3/2 RhSi(s) + Rh(acac)(CO)2(g) → 1/2 Rh5Si3(s) + CH3C(CH)O* + CH2CO(g) + 2 CO(g) + 1/2 H2(g)", "steps": [{"step": "Rh(acac)(CO)2(g) → Rh(acac)(CO)2*", "values": "as above"}, {"step": "Rh(acac)(CO)2* → Rh(CO)2* + acac*", "values": "as above"}, {"step": "acac* → CH3C(O)CHC(CH2)O* + H*", "values": "as above"}, {"step": "CH3C(O)CHC(CH2)O* → CH3C(CH)O* + CH2CO*", "values": "as above"}, {"step": "Rh(CO)2* → Rh(CO)* + CO*", "values": "as above"}, {"step": "CH2CO* → CH2CO(g)", "values": "as above"}, {"step": "Rh(CO)* → Rh* + CO*", "values": "as above"}, {"step": "CO* → CO(g)", "times": "2", "values": "as above"}, {"step": "2 H* → H2*", "times": "1/2", "values": "as above"}, {"step": "H2* → H2(g)", "times": "1/2", "values": "as above"}, {"step": "Rh* → Rh(s)", "values": "as above"}, {"step": "5/2 RhSi(s) → 1/2 Rh5Si3(s) + Si*", "times": "3/5", "reaction_energy_eV": {"rev-vdW-DF2": 0.69, "r²SCAN+rVV10": 0.85, "optB88-vdW": 0.67, "RPBE": 0.67}}, {"step": "3/4 Rh(s) + Si* → 1/4 Rh3Si4(s)", "times": "4/3", "values": "as above"}, {"step": "5/11 Rh3Si4(s) → 3/11 Rh5Si3(s) + Si*", "times": "11/15", "reaction_energy_eV": {"rev-vdW-DF2": 0.23, "r²SCAN+rVV10": 0.37, "optB88-vdW": 0.22, "RPBE": 0.23}}]}, "by_thermodynamics": {"about": "Each reactant's most favourable overall reaction by itself or with the film, whatever its rate, among the calculated solids and this network's gases, by rev-vdW-DF2's free energy at 300 °C.", "Rh(acac)(CO)2": {"reaction": "13/2 RhSi(s) + Rh(acac)(CO)2(g) → 3/2 Rh5Si3(s) + 2 SiO2(s) + 21/4 C(s) + 7/4 CH4(g)", "electronic energy, and free energy at 200, 300 and 400 °C with each gas at 1 bar, in eV": {"rev-vdW-DF2": [-10.67, -10.49, -10.44, -10.39], "r²SCAN+rVV10": [-11.58, -11.4, -11.36, -11.3], "optB88-vdW": [-11.12, -10.94, -10.9, -10.84], "RPBE": [-8.37, -8.19, -8.15, -8.1]}, "agreement": "The functionals agree on the sign at 300 °C, where they differ by up to 3.21 eV, or 31% of its mean size."}, "SiHCl3": {"reaction": "3/4 RhSi(s) + SiHCl3(g) → 1/4 Rh3Si4(s) + 3/4 SiCl4(g) + 1/2 H2(g)", "electronic energy, and free energy at 200, 300 and 400 °C with each gas at 1 bar, in eV": {"rev-vdW-DF2": [-0.01, -0.08, -0.09, -0.1], "r²SCAN+rVV10": [-0.02, -0.09, -0.1, -0.11], "optB88-vdW": [0.02, -0.05, -0.06, -0.07], "RPBE": [0.06, -0.01, -0.02, -0.03]}, "agreement": "The functionals agree on the sign at 300 °C, where they differ by up to 0.08 eV."}, "H2": "none"}, "decomposition_in_the_gas": {"method": "Single points in Gaussian bases in our DFT code, on PBE0-D3(BJ) structures, for the single steps that a search with the learned potential OrbMol-v2 found likeliest. Saddles have transition-state theory's rates, and bonds that break without one a ceiling, from rejoining at every collision. The rates are for 10 Pa of the vapour in 100 Pa of N2, and are forward ones alone, so less is lost where the products rejoin. Surfaces, chains and routes of several steps aren't counted, and can be far faster. Against 5 measured rates of silanes' and aluminium alkyls' eliminations at high pressure, the rates were off by a mean factor of 18.1 in ωB97M-V, 19.8 in PBE0-D3(BJ) and 86.0 in r²SCAN-D4. As free-energy barriers, in ωB97M-V, 8 differences between them of over 0.2 eV (0.68 on average) were 29% off, and 100% had the right sign. So ωB97M-V missed our pass mark (tenfold, with differences under 50% off and 85% right in sign). No transition metal's rate was checked, nor the slowing at low pressure. These rates aren't in the simulation.", "Rh(acac)(CO)2": {"no_result": "It isn't given here."}, "SiHCl3": {"fastest_at_400_°C": "SiHCl3 → SiCl2 + HCl", "log10 of the calculated channels' forward rate per second at 200, 300 and 400 °C": {"ωB97M-V": [-18.0, -12.5, -8.6], "PBE0-D3(BJ)": [-16.2, -11.0, -7.4], "r²SCAN-D4": [-15.6, -10.5, -7.0], "ωB97M(2)": [-18.8, -13.1, -9.2], "CCSD(T)": [-18.4, -12.8, -8.9]}}, "H2": {"fastest_at_400_°C": "H2 → 2 H", "log10 of a ceiling on the calculated channels' forward rate per second at 200, 300 and 400 °C": {"ωB97M-V": [-39.8, -31.6, -25.8], "PBE0-D3(BJ)": [-38.0, -30.1, -24.5], "r²SCAN-D4": [-39.4, -31.3, -25.6], "ωB97M(2)": [-39.8, -31.6, -25.8], "CCSD(T)": [-40.2, -31.9, -26.1]}}}}, "simulated_growth": {"about": "Simulated every 25 °C. Growth is the metal's atoms a nm² in the last cycle, and counts from 0.15. It's unlimited, as in chemical vapour deposition, if it's over 30 or if a dose of the precursor by itself still deposits over a quarter as much after 200 to 1,900 s of it, on the shared steps, which lack any traps or routes that this cycle's add. That deposit may then still be changing, by tenfold or more. What one reactant deposits otherwise is named at about that share, and etching is a net loss of the metal. Such rates assume an endless supply of gas. Self-limited growth needn't be saturated, since the cycle may clear the residues that stop a reactant by itself. A window is where growth is self-limited, the metal's share of the deposit is within 9 at.% of the film's, the precursor doesn't go on depositing with its residues, and no foreign solid is named. One is named only if it's favoured at the end of every dose (in unlimited growth, of the precursor's), among the elements and the incomplete set of compounds, nearly all binary, that were calculated. The face also has to hold over one atom a nm² of each of its foreign elements, even if only in whole ligands, so a solid may be favoured within a window too. Of several, the one that gains most for each of its atoms is named, though another may be more stable. Here the precursor by itself gets up to 2,900 s, which end in up to 600 doses of 2 s. Wherever growth passed those tests as self-limited, up to five cycles were also run with the precursor's dose 100 times as long, and likewise with that of any co-reactant with Al or Zn. The precursor's part of a deposit is its metal, and that co-reactant's is all the rest. Unless that part was then under 4.5 atoms a nm², or under 7.5 times the usual growth, whole runs followed with the dose 10 and 100 times as long, and one that swings gives its mean. A rise from one length to the next is steep if each usual dose's length adds over 0.15 atoms a nm², and over a quarter of the usual growth. Growth doesn't count as self-limited where that part passes 45 atoms a nm² (80 for the precursor on a metal, with a co-reactant of Si or B, or with one of Al or Zn where the precursor alone deposits under 0.15) with or after a steep rise, even if it then levels off. Where the hundredfold dose gave under 45, but over 13.5 and over 22.5 times the usual growth, a dose 1,000 times as long was run too, which counts only if its own rise is steep. All those runs start from the clean face, which a longer dose can poison sooner, so a rise can be missed. The amounts are given up to 400 °C, and not for the further runs. All four functionals put every checked deposition from a halide, a carbonyl or RuO4 too far uphill, by about half of its enthalpy's mean size, so a lack of growth, or etching, may be false even where they agree.", "doubt": "Any metal from the precursor by itself grows at this compound face's rates, though it would soon cover the face, so such growth may be false. As the precursor lands, a ligand already lets go of much of its hold on the metal, so its binding includes that, and its first barriers aren't those of the whole molecule. Whether a search finds such a form is partly chance, and can make similar precursors' binding differ by over 2 eV. The precursor's carbon has no sink in the model's main runs, so any that stays shuts the face, and limits the growth by assumption. A lack of deposition by the precursor alone, or a window's upper end, is therefore no sign that it's stable. In the other limit, if its carbon can also become graphite with no barrier, which may be too easy, the precursor alone first goes on depositing at 575 °C in rev-vdW-DF2. Only bare C atoms and chains become graphite, so any other fragments can jam the face, and delay that by over 100 K. In rev-vdW-DF2 at 350 to 375 °C a dose converts or removes nearly all of the main solid in the one layer within reach, so with a deeper reach it might go on.", "rev-vdW-DF2": {"°C": [100, 150, 200, 250, 300, 350, 400], "Rh in a cycle": [0.024, 0.015, 0, 0, 0.61, 3.0, 5.7], "Si in a cycle": [0, 0.015, 0, 0, 0.6, 1.8, 3.1], "Rh from the precursor alone, with no sink for its carbon": [0, 0, 0, 0, 0, 0, 0], "Rh from the precursor alone, if its residues can form solids, and its carbon graphite, with no barrier": [0, 0, 0, 0, 0, 0, 0], "still_changing_in_the_last_cycle": "125 to 150 °C", "earlier_cycles_that_did_grow_where_the_last_doesn't,_if_ten_or_more": {"175 °C": 12}, "C left in broken ligands by its first dose": [9.6, 8.8, 9.4, 19, 19, 18, 15], "at_275_°C_where_the_cycles_give_no_growth": {"left_on_each_nm2": {"CH3C(CH)O*": 5.5, "Cl*": 2.2, "CH3C(C)O*": 0.12, "SiClOC(CH3)(CHC(CH3)(O))*": 0.098}, "most_limiting_step": "CH3C(C)O* → CH3CC* + O*, in the dose and purge of SiHCl3. Its barrier on the bare face is 1.56 eV. Made ten times faster both ways, it raises the growth a few cycles later from 8e-05 to 0.0085, the most of 26 tried that pile up no residue. Over the last 20 of 200 more cycles the mean growth is 0.26 with that haste, and 0.0057 without."}}, "r²SCAN+rVV10": {"outcomes": {"50 to 100 °C": "no growth of RhSi", "125 °C": "no growth of RhSi, with solid SiO2 favoured", "150 °C": "no growth of RhSi", "175 to 325 °C": "no growth of RhSi, with solid SiO2 favoured", "350 to 375 °C": "self-limited growth, with solid SiO2 favoured", "400 °C": "self-limited growth, off the film's composition, with solid SiO2 favoured; a dose converts or removes nearly all of the main solid within reach, so the amounts may depend on that assumed depth", "425 to 450 °C": "self-limited growth, off the film's composition; a dose converts or removes nearly all of the main solid within reach, so the amounts may depend on that assumed depth", "475 to 650 °C": "self-limited growth, off the film's composition"}, "°C": [100, 150, 200, 250, 300, 350, 400], "Rh in a cycle": [0, 0.018, 0.01, 0, 0.0055, 5.1], "Si in a cycle": [0, 0.031, 0.01, 0.0052, 0, 3.1], "Rh from the precursor alone, with no sink for its carbon": [0, 0, 0, 0, 0, 0, 0], "Rh from the precursor alone, if its residues can form solids, and its carbon graphite, with no barrier": [0, 0, 0, 0, 0, 0, 0], "still_changing_in_the_last_cycle": "150 to 175 and 300 °C", "earlier_cycles_that_did_grow_where_the_last_doesn't,_if_ten_or_more": {"200 °C": 15, "325 °C": 12}, "C left in broken ligands by its first dose": [9.7, 9.5, 7.4, 12, 18, 18, 9.8], "at_325_°C_where_the_cycles_give_no_growth": {"left_on_each_nm2": {"CH3C(CH)O*": 5.1, "SiClOC(CH3)(CHC(CH3)(O))*": 1.3, "CH3C(C)O*": 0.37, "Cl*": 0.35}, "most_limiting_step": "CH3C(C)O* → CH3CC* + O*, in the dose and purge of H2. Its barrier on the bare face is 1.67 eV. Made ten times faster both ways, it raises the growth a few cycles later from 0.13 to 0.46, the most of 23 tried that pile up no residue. Over the last 20 of 200 more cycles the mean growth is 0.48 with that haste, and 0.13 without."}}, "optB88-vdW": {"outcomes": {"50 to 75 °C": "no growth of RhSi", "100 to 225 °C": "no growth of RhSi, with solid SiO2 favoured", "250 °C": "self-limited growth, with solid SiO2 favoured", "275 to 325 °C": "self-limited growth, off the film's composition, with solid SiO2 favoured", "350 to 650 °C": "self-limited growth, off the film's composition"}, "°C": [100, 150, 200, 250, 300, 350, 400], "Rh in a cycle": [0.0067, 0.018, 0, 0.22, 1.8, 5.6, 5.8], "Si in a cycle": [0, 0.024, 0, 0.21, 0.94, 1.9, 2.6], "Rh from the precursor alone, with no sink for its carbon": [0, 0, 0, 0, 0, 0, 0], "Rh from the precursor alone, if its residues can form solids, and its carbon graphite, with no barrier": [0, 0, 0, 0, 0, 0, 0], "C left in broken ligands by its first dose": [9.9, 10, 19, 16, 19, 17, 0.63], "at_225_°C_where_the_cycles_give_no_growth": {"left_on_each_nm2": {"CH3C(CH)O*": 5.6, "Cl*": 4.9, "SiClOC(CH3)(CHC(CH3)(O))*": 0.05}, "most_limiting_step": "The face is still slowly filling with C and O, of which the doses remove less than they bring."}}, "RPBE": {"outcomes": {"50 to 100 °C": "no growth of RhSi", "125 to 225 °C": "no growth of RhSi, with solid SiO2 favoured", "250 to 650 °C": "self-limited growth, off the film's composition"}, "°C": [100, 150, 200, 250, 300, 350, 400], "Rh in a cycle": [0.016, 0, 0, 0.28, 1.9, 5.5, 5.9], "Si in a cycle": [0, 0, 0, 0.016, 0.094, 0.34, 0.77], "Rh from the precursor alone, with no sink for its carbon": [0, 0, 0, 0, 0, 0, 0], "Rh from the precursor alone, if its residues can form solids, and its carbon graphite, with no barrier": [0, 0, 0, 0, 0, 0, 0], "earlier_cycles_that_did_grow_where_the_last_doesn't,_if_ten_or_more": {"125 °C": 13}, "C left in broken ligands by its first dose": [3.4, 4.5, 12, 17, 16, 13, 4.5], "at_225_°C_where_the_cycles_give_no_growth": {"left_on_each_nm2": {"CH3C(CH)O*": 4.8, "Cl*": 2.6, "OH*": 0.64, "CH3C(C)O*": 0.053}, "most_limiting_step": "CH3C(C)O* → CH3CC* + O*, in the dose and purge of H2. Its barrier on the bare face is 1.46 eV. Made ten times faster both ways, it raises the growth a few cycles later from 0.034 to 0.056, the most of 25 tried that pile up no residue. Over the last 20 of 200 more cycles the mean growth is 0.1 with that haste, and 0.035 without."}}, "rev-vdW-DF2, if every adsorbate crowds every other": {"50 to 75 °C": "no growth of RhSi", "100 to 325 °C": "no growth of RhSi, with solid SiO2 favoured", "350 °C": "self-limited growth, off the film's composition, with solid C favoured", "375 to 575 °C": "self-limited growth, off the film's composition", "600 to 650 °C": "unlimited growth, off the film's composition, with solid SiO2 favoured"}, "rev-vdW-DF2, if a metal atom can join or leave the film with one halogen, as at a kink": {"50 to 125 °C": "no growth of RhSi", "150 to 275 °C": "no growth of RhSi, with solid SiO2 favoured", "300 to 325 °C": "self-limited growth, with solid C favoured", "350 to 375 °C": "self-limited growth, off the film's composition, with solid SiO2 favoured; a dose converts or removes nearly all of the main solid within reach, so the amounts may depend on that assumed depth", "400 to 650 °C": "self-limited growth, off the film's composition"}}, "one_simulated_cycle": {"about": "Cycle 16 of rev-vdW-DF2's simulation at 350 °C, on each nm². Only the largest amounts are given.", "doses": [{"dose": "Rh(acac)(CO)2", "gases_given_off_less_taken_up": {"CO(g)": 5.9, "Rh(acac)(CO)2(g)": -3.0, "CH2CO(g)": 2.9, "H2(g)": 1.6, "H2O(g)": 0.11, "C2H2(g)": 0.082, "CO2(g)": 0.036}, "left_after_its_purge": {"CH3C(CH)O*": 4.3, "O*": 1.6, "CH3C(C)O*": 0.66, "Cl*": 0.099, "Rh*": 0.053}, "change_in_solids": {"Rh2Si(s)": 5.5, "Rh5Si3(s)": -1.8, "Rh(s)": 0.97, "RhSi(s)": -0.13}}, {"dose": "SiHCl3", "gases_given_off_less_taken_up": {"SiHCl3(g)": -3.6, "HCl(g)": 2.2, "SiCl2(g)": 1.8, "H2(g)": 0.78, "H2O(g)": 0.025}, "left_after_its_purge": {"Cl*": 5.0, "CH3C(CH)O*": 4.1, "O*": 1.5, "CH3C(C)O*": 0.86}, "change_in_solids": {"Rh2Si(s)": -5.5, "Rh5Si3(s)": 2.4, "Rh(s)": -0.97, "RhSi(s)": 0.17}}, {"dose": "H2", "gases_given_off_less_taken_up": {"H2(g)": -5.7, "HCl(g)": 5.0, "H2O(g)": 2.5, "CH3CCH(g)": 2.1, "CH3CHCH2(g)": 0.59, "C2H2(g)": 0.1, "CO2(g)": 0.095}, "left_after_its_purge": {"CH3C(CH)O*": 1.0, "CH3C(C)O*": 0.94, "OH*": 0.91, "O*": 0.81, "Cl*": 0.1}, "change_in_solids": {}}]}, "simulated_window_up_to_400_°C": {"rev-vdW-DF2": "none", "r²SCAN+rVV10": "none", "optB88-vdW": "none", "RPBE": "none", "agreement": "No functional has one.", "rev-vdW-DF2, if every adsorbate crowds every other": "none", "rev-vdW-DF2, if a metal atom can join or leave the film with one halogen, as at a kink": "none", "self-limited growth, without the window's other conditions": {"rev-vdW-DF2": "300 to 400 °C", "r²SCAN+rVV10": "350 to 400 °C", "optB88-vdW": "250 to 400 °C", "RPBE": "250 to 400 °C"}}}